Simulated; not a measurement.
{"formula": "Ba2CaCu2HgO6", "space_group": "P4/mmm", "property": "surface energy and band edges", "of": {"face": "(1 0 1)", "termination": "CuO, with Ba at 0.41 Å beneath it as cut"}, "method": {"name": "r²SCAN on a slab, with HSE06 for the band edges that are marked so", "program": "dft", "known_error": "Magnets with a gap are untested, and on ten faces of other crystals ionisation energies were on average 0.8 eV too low in r²SCAN and 0.4 eV off in HSE06, and up to 1.7 and 1.1 too low."}, "notes": ["The slab was started in the crystal's magnetic order, and no other was tried at the face.", "The band edges are the crystal's own, and leave out the face's states in the gap.", "The moments are sizes, for each element's outermost atoms, however deep those lie. Each is within a sphere whose radius is about 0.4 of its atom's shortest bond, so a change in that bond at the face changes the value by that alone.", "The cut breaks 11.6 Ba–O (2.72 to 2.90 Å), 3.9 Ca–O (2.48 Å) and 3.9 Cu–O (1.93 Å) bonds per nm², for the two new faces together.", "The slab's atoms weren't shaken in DFT, so any distortion that orders the orbitals at the face may have been missed. In our tests with a U on six faces whose ions have a choice of orbitals, shaking lowered two surface energies, by 12 and 23%.", "The slab is bare and stoichiometric. A learned potential (PET-OMat) chose its cut and starting positions, from which r²SCAN relaxed it, with its middle held. A reconstruction may have been missed.", "The values leave out spin–orbit coupling.", "The remaining notes are on the crystal's structure and ground state.", "r²SCAN can choose the wrong magnetic order, or give one to a crystal that really has none."], "caution": "Some of these results are doubtful; see the notes after them.", "values": {"surface_energy_J_per_m2": 0.83, "ionisation_energy_eV": 3.34, "electron_affinity_eV": 3.05, "ionisation_energy_hse06_eV": 4.02, "electron_affinity_hse06_eV": 2.53, "empty_surface_states_below_conduction_bottom_eV": 0.29, "tensile_surface_stress_averaged_over_directions_N_per_m": 0.6, "outer_atoms_move_out_from_slab_middle_A": {"O": 0.12, "Cu": -0.03}, "moment_within_spheres_of_topmost_atoms_μB": {"Cu": 0.46}, "their_moment_within_spheres_in_the_crystal_μB": {"Cu": 0.47}}, "structure": {"cell": {"a": 3.863, "c": 12.823}, "sites": [["Ba", "2g", 0, 0, 0.2706], ["Ca", "1a", 0, 0, 0], ["Cu", "2h", 0.5, 0.5, 0.1169], ["Hg", "1d", 0.5, 0.5, 0.5], ["O", "2h", 0.5, 0.5, 0.346], ["O", "4i", 0, 0.5, 0.1214]], "relaxed_in": "r²SCAN", "starting_structure": "a calculated one from the Materials Project", "slab": {"atoms": 120, "thickness_A": 18.5, "surface_cell": {"a": 7.73, "b": 13.94, "gamma": 73.9}}}, "ground_state": {"method": "r²SCAN", "program": "dft", "energy_above_hull_meV_per_atom": 0, "magnetic_order": "antiferromagnetic"}, "notes_on_the_results": {"notes": ["Those differ slightly, which adds to the error of any difference between the runs, and can by itself fail a check.", "The remaining notes are on the crystal's structure and ground state.", "Without a U, the gap in r²SCAN of a compound with moments on an open d shell can be several times too narrow."]}, "run_times": {"this_property": ["The learned potential PET-OMat, first guess at the structure, which DFT may not use (24 atoms): 6 s on 4 vCPUs (AMD EPYC).", "The learned potential PET-OMat, screening and relaxations of candidate slabs, 5 runs: from 93 s (at most 96 atoms, 1 face) to 6.6 min (at most 193 atoms, 5 faces) on 16 vCPUs (AMD EPYC), summing to 18 min.", "r²SCAN relaxation in a fixed cell, 11 runs (spin-polarised, cell with vacuum): from 45 s (24 atoms, 25 k-points, 5 steps) to 28 min (144 atoms, 15 k-points, 15 steps) on 16 vCPUs (AMD EPYC), summing to 90 min.", "r²SCAN single point, 17 runs (spin-polarised): from 11 s (24 atoms, 108 k-points) to 16 min (144 atoms, 28 k-points, cell with vacuum) on 16 vCPUs (AMD EPYC), summing to 76 min.", "HSE06 single point with band energies (24 atoms, 16 k-points, bands at 4 k-points, spin-polarised): 71 s on 16 vCPUs (AMD EPYC).", "r²SCAN single point with band energies, 2 runs (24 atoms, bands at 1 k-point, spin-polarised): 21 s (16 k-points) and 35 s (64 k-points) on 4 vCPUs (AMD EPYC).", "r²SCAN single point with band energies (120 atoms, 16 k-points, bands at 15 k-points, spin-polarised, cell with vacuum): 6.1 min on 16 vCPUs (AMD EPYC).", "HSE06 single point, 2 runs (96 atoms, spin-polarised, cell with vacuum): 22 min (6 k-points) and 55 min (9 k-points) on 32 vCPUs (Intel Xeon).", "HSE06 single point, 2 runs (spin-polarised, cell with vacuum): 3.2 min (24 atoms, 16 k-points) and 26 min (72 atoms, 9 k-points) on 16 vCPUs (AMD EPYC).", "r²SCAN single point (48 atoms, 36 k-points, spin-polarised, cell with vacuum): 14 min on 16 vCPUs (AMD EPYC).", "r²SCAN single point (48 atoms, 100 k-points, spin-polarised, cell with vacuum): 54 min on 32 vCPUs (Intel Xeon).", "r²SCAN single point, with its SCF unconverged (48 atoms, 100 k-points, spin-polarised, cell with vacuum): 69 min on 16 vCPUs (AMD EPYC).", "Together these used 151 vCPU-hours.", "These runs were for 5 cuts of its faces together."]}}